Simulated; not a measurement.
{"material": "amorphous SiO₂/largely crystalline HfO₂ with an oxide layer of 75% Dy and 25% Na", "family": "dipole layers between amorphous silica and largely crystalline hafnia", "design": {"dopant": "Na", "codopant": "Dy", "share": 75}, "added_cations_1e14_per_cm2": {"Dy": 5.44, "Na": 1.81}, "method": "Learned potentials made this structure. NEP89 quenched the two films, and PET-MAD relaxed them, and then, with every mass set to 25 u, melted the middle of the stack at 5000 K, held it at 3200 K for 4.5 ps, cooled it to 1400 K in 9 ps and then to 100 K, and relaxed it. r²SCAN in our DFT code at 500 eV (PAW, Γ point, dipole correction) then relaxed it for up to 12 steps, towards 0.12 eV/Å. Atoms tagged 0 stayed where the potentials put them, and those tagged 2 moved as one body. The undoped stacks' and crystalline oxides' values were calculated beforehand in our DFT code, with the same PAW files. A threshold shift is the vacuum step of a blank, which is the same stack with a layer of HfO₂, less this stack's. The learned potential is poor for open 4f shells, so it melted Y in place of Dy, and only the DFT relaxation tells the two apart. There Dy is trivalent, with its 4f electrons held in the core, so their levels are left out of the gap.", "check_against_measurements": "This method missed its check: for six elements, differences between mean shifts were 0.32 V off, where 0.25 was allowed and predicting no change gives 0.44. That supports a large change's direction, and not its size. The other quantities are unchecked. Measured with Dy alone, in other stacks: about −0.25 V from a 1 nm cap, of which an unknown share reached the interface (Van Elshocht et al., Journal of Vacuum Science and Technology B 27, 209, 2009). No measured shift was compared for Na.", "limits": "There is no silicon channel, gate metal or fixed charge, and the layer was put at the interface by hand. The potentials have no explicit long-range electrostatics. PET-MAD's energies favour large dipoles more than r²SCAN's do, so it probably exaggerates differences between layers. The slab's free faces can set its gap. The melt's height is fixed by an assumed volume for each oxide, which the added thickness mostly repeats.", "note": "This is one small glass. Its step scatters from glass to glass by 0.6 to 1.2 V, depending on the layer, so only the mean of many is a prediction. A state's shares are as our DFT code divides it among the atoms, and another division would give other shares.", "caution": "Some of these results are doubtful; see the notes after them.", "zero_of_the_shifts": "The blank only adds HfO₂ to HfO₂, which should shift nothing, yet its vacuum step lies 0.26 ± 0.05 V from that of the stack with no layer, for an unknown cause. So the zero of these shifts is unsure by about that much, and those from the blank were mostly more negative than the measured ones.", "threshold_shift_of_all_cells_V": {"mean": -0.84, "standard_error": 0.089, "cells": 127, "mean_from_the_stack_with_no_layer": -0.579}, "r2SCAN": {"vacuum_step_hafnia_less_silica_eV": 0.515, "slab_gap_eV": 3.275, "highest_filled_state_shares": {"O": 0.95, "Si": 0.0, "Hf": 0.04, "Dy": 0.0, "Na": 0.0}, "lowest_empty_state_shares": {"O": 0.69, "Si": 0.27, "Hf": 0.0, "Dy": 0.0, "Na": 0.03}, "threshold_shift_V": -2.14, "largest_force_left_eV_per_angstrom": 0.86, "dopants": {"Dy": {"effective_coordination_number": 5.46, "oxygen_bond_angstrom": 2.247, "share_of_its_oxygens_on_Si": 0.32, "share_of_its_oxygens_on_Hf": 0.82}, "Na": {"effective_coordination_number": 3.46, "oxygen_bond_angstrom": 2.323, "share_of_its_oxygens_on_Si": 0.88, "share_of_its_oxygens_on_Hf": 0.12}}, "Si_O_Si_bridges": 41, "oxygens_on_one_Si": 14, "O_O_bonds": 0}, "structure_from_the_learned_potentials": {"cell_angstrom": [10.5, 10.5, 29.0], "elements": "O Si O O O O O O O O O O O Si Si Si O O Si Si O O O O Si Si O Si Si O Si O Si O O O O Si O Si Si O O O Si O O O O O Si O O O O O O O Si O Si O Si O O Si Si Si Si O O O O Hf O O O Hf O O O Hf O O Hf O O Hf Hf O O Hf O O O O Hf O O O O Hf Hf O Hf O Hf Hf O Hf O O O Hf O O Hf O O Hf O O O Hf Hf O Hf O O O O Hf Hf O O Hf O O O O O Hf O O O Dy Na O O Dy O Dy O Dy O Dy O O O O Na Dy", "tags": "100110001110111100110010000011100110110001111101011010011110000111001100121121222111221122211111122121222221211212221121221121112212211221112221111111111111111111", "positions_angstrom": [[4.754, 9.831, 13.38], [8.002, 7.991, 6.042], [7.133, 3.147, 7.413], [7.877, 6.55, 9.505], [3.349, 7.906, 9.837], [8.863, 3.274, 5.506], [6.727, 7.056, 5.656], [1.797, 2.548, 8.492], [6.566, 8.286, 12.134], [8.066, 9.816, 16.747], [9.224, 6.911, 18.191], [3.029, 1.208, 6.578], [0.313, 10.163, 11.942], [5.685, 9.646, 12.137], [9.804, 3.004, 11.841], [7.444, 9.691, 15.234], [7.755, 9.486, 5.381], [6.931, 1.698, 5.156], [2.258, 6.311, 12.64], [8.691, 4.381, 16.028], [6.109, 5.636, 7.788], [7.339, 0.576, 7.517], [10.498, 2.877, 10.352], [2.779, 5.827, 8.394], [5.842, 5.8, 6.201], [6.678, 1.872, 8.284], [9.803, 2.257, 7.961], [6.895, 0.259, 5.958], [4.553, 8.906, 9.445], [3.73, 5.988, 13.143], [10.096, 5.273, 13.486], [10.271, 7.116, 8.174], [10.006, 3.238, 6.643], [8.989, 1.684, 18.253], [1.681, 7.773, 12.725], [5.298, 10.439, 5.96], [4.989, 5.833, 10.067], [7.564, 1.366, 11.146], [10.113, 4.796, 7.088], [2.876, 5.554, 6.794], [8.895, 7.682, 8.832], [6.828, 2.03, 9.857], [9.803, 4.611, 12.012], [4.893, 9.872, 10.676], [10.062, 10.088, 10.505], [0.185, 2.151, 12.849], [8.03, 8.326, 7.627], [2.351, 5.774, 10.988], [1.516, 6.285, 6.209], [7.717, 5.721, 15.899], [1.17, 0.837, 12.922], [4.183, 9.732, 8.126], [6.648, 0.49, 12.09], [0.881, 2.665, 5.994], [4.234, 6.1, 6.071], [9.552, 8.63, 9.988], [2.65, 1.188, 12.557], [0.988, 0.137, 14.361], [3.395, 6.29, 9.852], [3.01, 3.944, 6.601], [10.464, 6.344, 6.75], [6.355, 4.455, 5.386], [4.367, 0.51, 7.164], [1.209, 5.361, 13.49], [0.544, 0.372, 9.437], [6.24, 6.472, 9.167], [2.219, 2.569, 6.912], [7.271, 3.165, 5.8], [0.403, 1.947, 9.1], [5.84, 8.024, 9.035], [9.401, 7.14, 5.744], [5.075, 1.674, 8.066], [5.003, 3.746, 15.044], [9.178, 10.083, 23.416], [4.842, 6.379, 16.701], [6.756, 5.536, 13.156], [5.678, 8.619, 22.022], [0.257, 3.016, 18.478], [2.178, 0.842, 21.836], [2.179, 3.367, 22.024], [7.429, 0.876, 23.791], [5.075, 4.548, 13.268], [9.496, 4.293, 14.598], [3.584, 1.04, 16.036], [7.427, 7.501, 22.312], [3.926, 6.127, 23.783], [7.668, 10.157, 19.702], [0.479, 7.768, 18.022], [2.179, 10.084, 23.417], [3.929, 8.935, 23.843], [9.176, 0.836, 21.833], [3.908, 7.28, 18.232], [9.751, 4.252, 17.199], [0.874, 7.417, 20.15], [0.234, 1.959, 20.234], [5.107, 3.644, 18.016], [8.501, 5.594, 19.745], [3.928, 0.877, 23.787], [2.178, 8.617, 22.025], [8.726, 0.47, 10.486], [5.679, 6.093, 21.83], [7.338, 1.273, 17.138], [3.928, 2.252, 22.316], [9.178, 3.362, 22.027], [5.678, 4.836, 23.412], [7.425, 3.686, 23.842], [3.927, 7.503, 22.314], [9.412, 0.408, 19.746], [7.427, 8.935, 23.839], [5.887, 4.723, 16.614], [8.488, 9.272, 14.049], [0.43, 3.684, 23.842], [6.629, 8.242, 15.279], [5.679, 10.085, 23.416], [9.18, 8.614, 22.024], [0.426, 6.125, 23.792], [1.851, 5.43, 19.788], [6.807, 5.523, 18.419], [9.182, 6.086, 21.831], [2.224, 9.492, 19.988], [2.172, 6.091, 21.833], [3.929, 3.686, 23.842], [1.306, 1.581, 17.565], [7.39, 7.295, 13.656], [0.428, 7.497, 22.317], [0.302, 9.661, 19.06], [5.465, 4.32, 19.91], [4.9, 2.86, 12.414], [0.429, 8.933, 23.844], [7.428, 6.128, 23.783], [7.422, 3.92, 20.295], [2.178, 4.835, 23.415], [7.427, 2.249, 22.317], [7.533, 7.236, 20.289], [3.787, 8.223, 20.235], [0.429, 2.249, 22.316], [5.678, 3.369, 22.022], [2.115, 3.739, 18.745], [5.474, 8.516, 18.214], [3.479, 0.333, 19.499], [5.681, 0.843, 21.835], [9.178, 4.834, 23.416], [0.426, 0.874, 23.788], [5.787, 1.07, 18.187], [1.915, 6.356, 17.99], [4.553, 1.343, 14.16], [3.971, 1.662, 10.796], [4.202, 2.8, 20.28], [9.391, 6.741, 13.523], [0.143, 8.629, 14.0], [7.54, 3.21, 16.28], [5.548, 9.986, 19.8], [2.49, 8.833, 18.011], [1.826, 10.419, 16.424], [3.968, 5.727, 19.585], [3.574, 2.083, 18.187], [0.512, 8.475, 16.127], [8.259, 2.573, 11.935], [10.438, 4.747, 19.758], [6.671, 0.624, 15.171], [0.29, 5.278, 9.966], [7.224, 7.559, 17.493]]}, "structure_after_r2SCAN": {"cell_angstrom": [10.5, 10.5, 29.0], "elements": "O Si O O O O O O O O O O O Si Si Si O O Si Si O O O O Si Si O Si Si O Si O Si O O O O Si O Si Si O O O Si O O O O O Si O O O O O O O Si O Si O Si O O Si Si Si Si O O O O Hf O O O Hf O O O Hf O O Hf O O Hf Hf O O Hf O O O O Hf O O O O Hf Hf O Hf O Hf Hf O Hf O O O Hf O O Hf O O Hf O O O Hf Hf O Hf O O O O Hf Hf O O Hf O O O O O Hf O O O Dy Na O O Dy O Dy O Dy O Dy O O O O Na Dy", "tags": "100110001110111100110010000011100110110001111101011010011110000111001100121121222111221122211111122121222221211212221121221121112212211221112221111111111111111111", "positions_angstrom": [[4.694, 10.36, 13.448], [8.002, 7.991, 6.042], [7.133, 3.147, 7.413], [7.886, 6.539, 9.488], [3.398, 7.925, 9.826], [8.863, 3.274, 5.506], [6.727, 7.056, 5.656], [1.797, 2.548, 8.492], [6.559, 8.56, 12.514], [8.635, 10.142, 16.785], [9.628, 7.36, 18.139], [3.029, 1.208, 6.578], [0.23, 10.171, 11.878], [5.655, 9.876, 12.29], [9.822, 3.148, 11.786], [7.964, 9.961, 15.309], [7.755, 9.486, 5.381], [6.931, 1.698, 5.156], [2.41, 6.37, 12.582], [8.938, 4.68, 15.934], [6.109, 5.636, 7.788], [7.339, 0.576, 7.517], [10.44, 2.952, 10.282], [2.779, 5.827, 8.394], [5.842, 5.8, 6.201], [6.678, 1.872, 8.284], [9.803, 2.257, 7.961], [6.895, 0.259, 5.958], [4.591, 8.964, 9.493], [3.894, 6.103, 13.072], [10.258, 5.43, 13.395], [10.271, 7.116, 8.174], [10.006, 3.238, 6.643], [9.442, 2.244, 18.166], [1.874, 7.846, 12.577], [5.298, 10.439, 5.96], [5.024, 5.834, 10.054], [7.576, 1.5, 11.15], [10.113, 4.796, 7.088], [2.876, 5.554, 6.794], [8.895, 7.682, 8.832], [6.785, 2.083, 9.851], [9.933, 4.758, 11.928], [4.968, 9.892, 10.746], [9.98, 10.116, 10.454], [0.122, 2.205, 12.777], [8.03, 8.326, 7.627], [2.437, 5.765, 10.968], [1.516, 6.285, 6.209], [8.0, 6.042, 15.679], [1.201, 0.98, 12.49], [4.183, 9.732, 8.126], [6.671, 0.699, 12.163], [0.881, 2.665, 5.994], [4.234, 6.1, 6.071], [9.475, 8.65, 9.981], [2.256, 1.403, 11.456], [1.475, 0.382, 13.973], [3.442, 6.313, 9.832], [3.01, 3.944, 6.601], [10.464, 6.344, 6.75], [6.355, 4.455, 5.386], [4.367, 0.51, 7.164], [1.375, 5.434, 13.443], [0.424, 0.352, 9.343], [6.26, 6.494, 9.16], [2.219, 2.569, 6.912], [7.271, 3.165, 5.8], [0.417, 1.952, 9.114], [5.867, 8.053, 9.069], [9.401, 7.14, 5.744], [5.075, 1.674, 8.066], [5.422, 4.174, 15.03], [9.506, 10.66, 23.316], [5.065, 6.872, 16.638], [6.991, 5.88, 13.002], [6.005, 9.196, 21.923], [0.637, 3.557, 18.318], [2.506, 1.419, 21.736], [2.506, 3.944, 21.925], [7.756, 1.453, 23.692], [5.358, 4.811, 13.209], [9.622, 4.416, 14.461], [3.995, 1.48, 16.004], [7.755, 8.078, 22.213], [4.254, 6.704, 23.684], [7.976, 10.882, 19.279], [0.805, 8.349, 17.946], [2.506, 10.661, 23.318], [4.257, 9.512, 23.744], [9.504, 1.413, 21.733], [4.201, 7.864, 18.139], [10.104, 4.747, 17.009], [1.215, 7.966, 20.062], [0.618, 2.513, 20.118], [5.406, 4.207, 17.975], [8.879, 6.09, 19.693], [4.256, 1.454, 23.688], [2.506, 9.194, 21.925], [8.655, 0.521, 10.488], [6.006, 6.67, 21.731], [7.756, 1.588, 17.277], [4.256, 2.829, 22.217], [9.506, 3.939, 21.928], [6.006, 5.413, 23.313], [7.753, 4.263, 23.743], [4.254, 8.08, 22.214], [9.784, 1.001, 19.69], [7.755, 9.512, 23.74], [6.2, 5.285, 16.593], [8.866, 9.458, 14.053], [0.757, 4.26, 23.743], [7.032, 8.605, 15.457], [6.007, 10.662, 23.316], [9.507, 9.191, 21.925], [0.753, 6.702, 23.693], [2.196, 5.975, 19.696], [7.186, 6.055, 18.327], [9.509, 6.663, 21.732], [2.548, 10.074, 19.904], [2.5, 6.668, 21.734], [4.256, 4.263, 23.742], [1.666, 2.104, 17.376], [7.679, 7.507, 13.852], [0.755, 8.074, 22.218], [0.595, 10.204, 19.054], [5.776, 4.876, 19.845], [5.112, 3.045, 12.525], [0.756, 9.51, 23.744], [7.755, 6.704, 23.684], [7.751, 4.443, 20.21], [2.505, 5.412, 23.316], [7.754, 2.826, 22.218], [7.883, 7.842, 20.13], [4.112, 8.825, 20.142], [0.756, 2.826, 22.217], [6.006, 3.946, 21.922], [2.465, 4.309, 18.607], [5.745, 9.125, 18.14], [3.806, 0.923, 19.454], [6.008, 1.42, 21.736], [9.506, 5.411, 23.316], [0.754, 1.451, 23.688], [6.044, 1.633, 18.071], [2.233, 6.943, 17.923], [5.251, 1.744, 14.382], [4.204, 1.895, 10.81], [4.502, 3.38, 20.201], [9.661, 6.942, 13.485], [0.512, 8.853, 13.908], [7.819, 3.565, 16.375], [5.819, 10.595, 19.723], [2.789, 9.45, 17.907], [2.159, 10.951, 16.151], [4.294, 6.312, 19.51], [3.894, 2.618, 18.072], [0.882, 8.982, 16.025], [8.257, 2.771, 11.846], [10.776, 5.258, 19.656], [7.24, 0.922, 15.232], [0.463, 5.25, 9.888], [7.616, 8.198, 17.774]]}, "notes_on_the_results": {"known_limit": "Where our DFT code holds a lanthanide's 4f shell in the core, it uses pslibrary's PAW files with an added f projector. That projector was set by agreement with VASP, so a repeat in VASP isn't wholly independent. "}, "run_times": ["melt and quench of 2 cells with the learned potential PET-MAD, 64 runs (162 atoms): 2,286 to 7,151 s each on 4 vCPUs (AMD EPYC, Intel Xeon).", "r²SCAN relaxation in our DFT code, 127 runs (162 atoms): 120 to 1,140 s each on 16 vCPUs (AMD EPYC, Intel Xeon).", "HSE06 single point in our DFT code, 4 runs (162 atoms): 818 to 1,476 s each on 16 vCPUs (Intel Xeon)."]}